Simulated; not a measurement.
{"formula": "Li2PuCl6", "space_group": "P4_2/mnm", "property": "electric field gradients and quadrupole couplings", "method": {"name": "r²SCAN+U (U = 1 eV on Pu)", "program": "dft", "known_error": "In our tests on 74 crystals, none a known magnet or with a U, 83 quadrupole couplings lay typically 10% from the measured ones, but small ones can be far off, and in four salts with nearly degenerate d orbitals Fe's Mössbauer splittings were mostly 1.6 to 3 times too large."}, "notes": ["The gradients are for atoms at rest. Vzz is the tensor's principal value of largest size. A coupling is the size of eQVzz/h, for the isotope's tabulated quadrupole moment Q (Stone, IAEA, INDC(NDS)-0833, 2021). A site's number counts its element's sites in the structure's order.", "Spin–orbit coupling is left out, which can move the gradients at and beside Pu. In our tests it moved some heavy elements' by next to nothing, and Bi's in Bi₂Se₃ by over half.", "The gradients are those of the magnetic state, whose order, uneven filling of the orbitals or slight distortion can give a site a gradient or an asymmetry that the structure's symmetry forbids. Where it makes a site's atoms differ, the largest is given. An NQR line leaves out the hyperfine field of that order, which would split it.", "The remaining notes are on the crystal's structure and ground state.", "r²SCAN+U can choose the wrong magnetic order, or give one to a crystal that really has none."], "caution": "Some of these results are doubtful; see the notes after them.", "values": {"sites": {"Li": {"Vzz_1e21_V_per_m2": 0.025, "asymmetry": 0.75, "isotope": "7Li", "quadrupole_coupling_size_MHz": 0.025, "highest_NQR_line_MHz": 0.013}, "Pu": {"Vzz_1e21_V_per_m2": null}, "Cl1": {"Vzz_1e21_V_per_m2": 6.9, "asymmetry": 0.59, "Vzz_axis": "towards a neighbouring Pu", "isotope": "35Cl", "quadrupole_coupling_size_MHz": 13.6, "highest_NQR_line_MHz": 7.2}, "Cl2": {"Vzz_1e21_V_per_m2": 6.22, "asymmetry": 0.83, "Vzz_axis": "at 84° to its shortest bond (to Li)", "isotope": "35Cl", "quadrupole_coupling_size_MHz": 12.3, "highest_NQR_line_MHz": 6.8}}}, "structure": {"cell": {"a": 6.143, "c": 11.543}, "sites": [["Li", "4e", 0, 0, 0.3338], ["Pu", "2a", 0, 0, 0], ["Cl", "4f", 0.302, 0.302, 0], ["Cl", "8j", 0.3023, 0.3023, 0.3302]], "relaxed_in": "r²SCAN+U (U = 1 eV on Pu)", "starting_structure": "a calculated one from the Alexandria database"}, "ground_state": {"method": "r²SCAN+U", "program": "dft", "energy_above_hull_meV_per_atom": 0, "magnetic_order": "ferromagnetic", "kind_of_order_is_decided_in_this_method": false}, "notes_on_the_results": {"notes": ["In 10²¹ V/m², Vzz comes out as −32.1 (asymmetry 0.31) at Pu. That isn't given as a value, since the f shell may be partly filled, and this calculation can't be relied on for which of its orbitals are filled.", "By Löwdin's projections, Cl1's p orbital along the axis of Vzz holds 1.74 electrons, and the two across it 1.86 each on average; Cl2's p orbital along the axis of Vzz holds 1.74 electrons, and the two across it 1.86 each on average. These counts move charge from anions to cations, so they compare only between sites with like neighbours, and to about 0.03 electron. In our tests an imbalance of under 0.2 electron followed the gradient poorly.", "Where the asymmetry is near 1, Vzz's sign and axis say little.", "The remaining notes are on the crystal's structure and ground state.", "The ground state's moments on plutonium are the spins alone, without the orbital moments that spin–orbit coupling brings. The real moments on plutonium, and their order, may be quite different, or they may vanish.", "The magnetic order is undecided, since the lowest states are too close to rank with confidence.", "An order of the f orbitals strains the crystal by up to 0.8% and shifts atoms by up to 0.05 Å, which is averaged out in the structure that is given.", "The electrons with a U may settle in several states, and this is the lowest that a search found in this cell."]}, "run_times": {"this_property": ["r²SCAN+U single point with electric field gradients (18 atoms, 96 k-points, spin-polarised): 56 s on 16 vCPUs (Intel Xeon).", "r²SCAN+U single point (18 atoms, 96 k-points, spin-polarised): 73 s on 16 vCPUs (Intel Xeon).", "Together these used 34 vCPU-minutes."]}}